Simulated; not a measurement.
{"material": "amorphous SiO₂/largely crystalline HfO₂ with an oxide layer of 75% W and 25% Y", "family": "dipole layers between amorphous silica and largely crystalline hafnia", "design": {"dopant": "Y", "codopant": "W", "share": 75}, "added_cations_1e14_per_cm2": {"W": 5.44, "Y": 1.81}, "method": "Learned potentials made this structure. NEP89 quenched the two films, and PET-MAD relaxed them, and then, with every mass set to 25 u, melted the middle of the stack at 5000 K, held it at 3200 K for 4.5 ps, cooled it to 1400 K in 9 ps and then to 100 K, and relaxed it. r²SCAN at 500 eV (PAW, Γ point, dipole correction) then relaxed it for up to 12 steps, towards 0.12 eV/Å. Atoms tagged 0 stayed where the potentials put them, and those tagged 2 moved as one body. The undoped stacks' and crystalline oxides' values were calculated beforehand in the DFT code, with the same PAW files. A threshold shift is the vacuum step of a blank, which is the same stack with a layer of HfO₂, less this stack's.", "check_against_measurements": "This method missed its check: for six elements, differences between mean shifts were 0.32 V off, where 0.25 was allowed and predicting no change gives 0.44. That supports a large change's direction, and not its size. The other quantities are unchecked. No measured shift was compared for W. Measured with Y alone, in other stacks: −0.14 V for 0.1 nm of its oxide, and −0.22 V for 0.7 nm (Zheng et al., IEEE Transactions on Electron Devices, 2022).", "limits": "There is no silicon channel, gate metal or fixed charge, and the layer was put at the interface by hand. The potentials have no explicit long-range electrostatics. PET-MAD's energies favour large dipoles more than r²SCAN's do, so it probably exaggerates differences between layers. The slab's free faces can set its gap. The melt's height is fixed by an assumed volume for each oxide, which the added thickness mostly repeats.", "note": "This is one small glass. Its step scatters from glass to glass by 0.6 to 1.2 V, depending on the layer, so only the mean of many is a prediction. A state's shares are as the DFT code divides it among the atoms, and another division would give other shares.", "zero_of_the_shifts": "The blank only adds HfO₂ to HfO₂, which should shift nothing, yet its vacuum step lies 0.26 ± 0.05 V from that of the stack with no layer, for an unknown cause. So the zero of these shifts is unsure by about that much, and those from the blank were mostly more negative than the measured ones. This layer's mean shift is negative from the blank and positive from the stack with no layer, so the calculation doesn't show which way it moves a threshold.", "threshold_shift_of_all_cells_V": {"mean": -0.235, "standard_error": 0.076, "cells": 127, "mean_from_the_stack_with_no_layer": 0.027}, "r2SCAN": {"vacuum_step_hafnia_less_silica_eV": -1.009, "slab_gap_eV": 2.367, "highest_filled_state_shares": {"O": 0.95, "Si": 0.0, "Hf": 0.04, "W": 0.0, "Y": 0.0}, "lowest_empty_state_shares": {"O": 0.36, "Si": 0.0, "Hf": 0.02, "W": 0.61, "Y": 0.0}, "threshold_shift_V": 0.093, "largest_force_left_eV_per_angstrom": 0.079, "dopants": {"W": {"effective_coordination_number": 4.55, "oxygen_bond_angstrom": 1.836, "share_of_its_oxygens_on_Si": 0.15, "share_of_its_oxygens_on_Hf": 0.56}, "Y": {"effective_coordination_number": 5.36, "oxygen_bond_angstrom": 2.267, "share_of_its_oxygens_on_Si": 0.0, "share_of_its_oxygens_on_Hf": 0.67}}, "Si_O_Si_bridges": 46, "oxygens_on_one_Si": 4, "O_O_bonds": 0}, "structure_from_the_learned_potentials": {"cell_angstrom": [10.5, 10.5, 31.0], "elements": "O O O O O O O O O O Si O O Si O Si O Si Si Si O O Si O Si Si O O O O O O O O O Si Si Si Si O O O O Si Si Si Si O O O O O O Si O Si Si Si O Si Si O O O Si O O O O O O O O O Hf O O Hf O O O O Hf Hf O Hf Hf O O O O O O O Hf Hf Hf O O O Hf O O O O Hf O O O O O Hf Hf O O O O Hf O O O Hf Hf O O Hf Hf O O O Hf O Hf O O Hf Hf O Hf O Hf O O O O O O O O O O W O O O O O W O O W O Y W Y O O W O O W O O", "tags": "11111101011001100110110011000111111010000000110010101101010001010100000021221212222211112112111112211221111222121222221121212211222221111121221111111111111111111111111111111", "positions_angstrom": [[1.747, 5.415, 12.199], [3.819, 6.971, 12.965], [9.61, 10.407, 11.297], [1.327, 0.598, 10.319], [9.851, 5.384, 11.395], [10.265, 4.186, 13.674], [4.453, 9.65, 7.061], [10.389, 2.606, 15.865], [8.537, 1.467, 6.612], [8.101, 7.001, 10.649], [3.35, 5.612, 12.186], [7.376, 3.233, 5.3], [0.946, 4.693, 7.301], [3.21, 2.788, 13.135], [5.749, 0.211, 10.95], [6.876, 3.673, 9.223], [5.668, 2.308, 6.824], [6.459, 10.157, 12.296], [1.617, 2.174, 10.644], [7.638, 4.477, 6.34], [7.585, 4.56, 10.333], [6.978, 2.109, 9.667], [7.037, 1.801, 6.085], [3.736, 7.984, 9.12], [0.209, 2.738, 14.289], [10.423, 10.352, 9.886], [4.227, 7.091, 6.713], [0.634, 2.072, 6.893], [2.06, 8.692, 7.195], [7.543, 9.023, 11.923], [3.894, 4.264, 12.927], [3.912, 5.778, 10.652], [5.333, 9.357, 13.217], [0.549, 3.073, 11.474], [9.577, 9.588, 13.842], [10.15, 5.696, 7.325], [7.002, 7.562, 11.633], [1.544, 3.213, 7.631], [5.978, 0.838, 9.472], [6.539, 0.26, 5.708], [0.088, 8.867, 9.027], [5.784, 6.479, 8.69], [7.687, 3.846, 7.839], [4.573, 2.698, 7.95], [5.137, 7.749, 13.551], [4.716, 6.929, 9.833], [0.469, 8.68, 7.445], [9.09, 5.178, 6.2], [5.593, 7.767, 10.872], [5.279, 3.87, 8.865], [4.197, 2.0, 14.189], [10.352, 9.984, 6.669], [2.952, 2.208, 11.616], [9.164, 0.312, 12.837], [9.738, 0.863, 8.8], [0.39, 4.515, 12.214], [5.798, 6.813, 7.083], [8.804, 5.633, 10.244], [4.536, 1.378, 8.906], [9.944, 0.983, 7.199], [3.575, 8.362, 7.531], [6.485, 6.939, 13.064], [6.461, 5.6, 6.254], [9.832, 7.138, 15.099], [6.073, 9.755, 6.924], [1.816, 2.77, 13.962], [9.519, 5.755, 8.818], [6.605, 8.215, 6.772], [3.15, 3.108, 7.29], [6.627, 10.364, 8.34], [1.504, 2.949, 9.218], [10.481, 7.232, 6.928], [4.669, 1.408, 23.883], [9.832, 1.315, 18.286], [1.167, 8.129, 25.273], [1.164, 9.383, 23.69], [9.808, 0.054, 22.064], [6.415, 5.545, 24.172], [2.06, 8.266, 15.324], [1.169, 6.658, 23.885], [6.415, 4.17, 25.643], [8.163, 9.385, 23.69], [9.916, 5.546, 24.172], [4.668, 2.878, 25.274], [3.795, 1.094, 17.998], [4.612, 8.445, 21.596], [1.248, 9.83, 21.529], [0.249, 4.816, 17.421], [8.166, 6.66, 23.882], [1.431, 4.651, 20.095], [5.532, 2.928, 20.428], [1.169, 4.132, 23.693], [10.333, 8.137, 21.432], [6.333, 0.469, 22.123], [9.399, 1.306, 20.336], [2.22, 4.554, 18.199], [9.94, 8.346, 19.009], [2.918, 1.73, 25.7], [2.916, 4.171, 25.651], [8.654, 9.893, 19.914], [5.134, 10.048, 18.266], [9.912, 1.731, 25.7], [2.918, 6.981, 25.7], [6.834, 0.803, 18.38], [5.812, 2.767, 16.298], [4.57, 4.737, 21.266], [0.907, 9.827, 19.544], [6.416, 9.421, 25.648], [8.167, 1.413, 23.874], [4.666, 6.66, 23.881], [3.339, 2.914, 21.692], [9.914, 0.295, 24.173], [4.758, 1.338, 21.419], [6.415, 6.979, 25.699], [9.916, 6.981, 25.699], [4.672, 9.384, 23.688], [4.663, 4.133, 23.692], [2.916, 0.295, 24.172], [8.685, 7.118, 17.684], [3.004, 0.235, 22.076], [1.165, 1.408, 23.89], [1.166, 6.569, 21.123], [4.668, 8.129, 25.272], [2.45, 8.145, 21.508], [2.917, 9.422, 25.641], [8.166, 2.879, 25.269], [8.327, 8.876, 21.622], [5.463, 0.384, 16.246], [8.166, 4.137, 23.687], [6.421, 1.728, 25.697], [8.165, 8.13, 25.274], [9.915, 4.173, 25.644], [6.419, 0.293, 24.172], [2.716, 5.402, 22.097], [6.512, 8.232, 21.895], [1.489, 3.464, 21.69], [8.206, 4.433, 21.341], [8.061, 3.032, 17.254], [1.166, 2.881, 25.277], [6.441, 5.123, 22.075], [2.917, 5.543, 24.177], [9.911, 9.422, 25.645], [10.046, 5.261, 21.957], [3.572, 8.849, 17.578], [4.634, 6.699, 20.754], [0.756, 1.781, 20.949], [2.851, 6.072, 16.892], [9.992, 1.56, 13.434], [7.59, 8.575, 15.683], [7.237, 5.1, 19.568], [2.481, 0.792, 15.82], [3.346, 7.651, 16.243], [6.255, 8.344, 18.628], [4.671, 10.068, 20.212], [4.85, 7.621, 15.172], [1.341, 2.706, 18.155], [7.544, 0.711, 12.925], [3.952, 1.749, 16.084], [3.954, 4.615, 19.224], [8.282, 0.671, 15.726], [7.132, 1.472, 16.715], [10.233, 9.24, 17.088], [1.33, 0.483, 17.728], [9.989, 3.218, 17.743], [5.778, 3.884, 18.331], [6.114, 5.895, 17.487], [8.363, 7.334, 20.143], [9.292, 8.706, 15.469], [3.395, 3.346, 16.703], [0.878, 7.018, 19.224], [7.207, 6.794, 18.608], [8.242, 2.512, 21.345], [9.453, 3.596, 19.439]]}, "structure_after_r2SCAN": {"cell_angstrom": [10.5, 10.5, 31.0], "elements": "O O O O O O O O O O Si O O Si O Si O Si Si Si O O Si O Si Si O O O O O O O O O Si Si Si Si O O O O Si Si Si Si O O O O O O Si O Si Si Si O Si Si O O O Si O O O O O O O O O Hf O O Hf O O O O Hf Hf O Hf Hf O O O O O O O Hf Hf Hf O O O Hf O O O O Hf O O O O O Hf Hf O O O O Hf O O O Hf Hf O O Hf Hf O O O Hf O Hf O O Hf Hf O Hf O Hf O O O O O O O O O O W O O O O O W O O W O Y W Y O O W O O W O O", "tags": "11111101011001100110110011000111111010000000110010101101010001010100000021221212222211112112111112211221111222121222221121212211222221111121221111111111111111111111111111111", "positions_angstrom": [[1.786, 5.428, 12.198], [3.894, 6.92, 12.966], [9.599, 10.366, 11.231], [1.343, 0.577, 10.295], [9.868, 5.32, 11.402], [10.401, 4.098, 13.678], [4.453, 9.65, 7.061], [10.586, 2.363, 15.723], [8.537, 1.467, 6.612], [8.149, 6.991, 10.628], [3.391, 5.591, 12.162], [7.376, 3.233, 5.3], [0.946, 4.693, 7.301], [3.35, 2.713, 13.002], [5.768, 0.214, 10.949], [6.876, 3.673, 9.223], [5.668, 2.308, 6.824], [6.495, 10.149, 12.28], [1.671, 2.143, 10.611], [7.638, 4.477, 6.34], [7.591, 4.554, 10.334], [6.978, 2.109, 9.659], [7.037, 1.801, 6.085], [3.736, 7.984, 9.12], [0.365, 2.608, 14.159], [10.437, 10.342, 9.86], [4.227, 7.091, 6.713], [0.634, 2.072, 6.893], [2.06, 8.692, 7.195], [7.566, 9.017, 11.869], [3.955, 4.226, 12.836], [3.915, 5.776, 10.623], [5.379, 9.325, 13.184], [0.65, 3.057, 11.475], [9.707, 9.478, 13.697], [10.15, 5.696, 7.325], [7.04, 7.55, 11.594], [1.544, 3.213, 7.631], [5.978, 0.838, 9.472], [6.539, 0.26, 5.708], [0.088, 8.867, 9.027], [5.784, 6.479, 8.69], [7.687, 3.846, 7.839], [4.573, 2.698, 7.95], [5.214, 7.72, 13.515], [4.72, 6.932, 9.826], [0.469, 8.68, 7.445], [9.09, 5.178, 6.2], [5.616, 7.752, 10.858], [5.279, 3.87, 8.865], [4.402, 1.91, 13.957], [10.352, 9.984, 6.669], [3.063, 2.167, 11.48], [9.216, 0.238, 12.78], [9.738, 0.863, 8.8], [0.455, 4.494, 12.208], [5.798, 6.813, 7.083], [8.828, 5.606, 10.252], [4.536, 1.378, 8.906], [9.944, 0.983, 7.199], [3.575, 8.362, 7.531], [6.554, 6.914, 13.023], [6.461, 5.6, 6.254], [9.939, 6.974, 14.822], [6.073, 9.755, 6.924], [1.967, 2.63, 13.84], [9.519, 5.755, 8.818], [6.605, 8.215, 6.772], [3.15, 3.108, 7.29], [6.627, 10.364, 8.34], [1.504, 2.949, 9.218], [10.481, 7.232, 6.928], [4.894, 1.317, 23.6], [10.034, 1.186, 18.097], [1.392, 8.039, 24.99], [1.39, 9.292, 23.407], [10.028, -0.056, 21.794], [6.641, 5.454, 23.89], [2.103, 8.187, 15.114], [1.394, 6.567, 23.602], [6.64, 4.079, 25.36], [8.388, 9.294, 23.407], [10.142, 5.456, 23.89], [4.894, 2.787, 24.992], [4.087, 1.068, 17.764], [4.829, 8.348, 21.326], [1.479, 9.727, 21.258], [0.446, 4.659, 17.16], [8.392, 6.57, 23.6], [1.653, 4.546, 19.824], [5.774, 2.83, 20.146], [1.395, 4.041, 23.41], [10.538, 8.024, 21.144], [6.559, 0.369, 21.833], [9.601, 1.198, 20.123], [2.428, 4.424, 17.951], [10.15, 8.243, 18.775], [3.144, 1.639, 25.418], [3.142, 4.08, 25.368], [8.854, 9.787, 19.665], [5.317, 9.916, 17.996], [10.137, 1.641, 25.417], [3.144, 6.891, 25.418], [7.025, 0.644, 18.146], [6.022, 2.628, 16.061], [4.797, 4.65, 20.977], [1.122, 9.721, 19.282], [6.641, 9.331, 25.365], [8.392, 1.322, 23.591], [4.892, 6.569, 23.598], [3.56, 2.815, 21.399], [10.14, 0.204, 23.891], [4.991, 1.244, 21.122], [6.641, 6.888, 25.417], [10.142, 6.89, 25.416], [4.898, 9.294, 23.405], [4.889, 4.042, 23.409], [3.142, 0.205, 23.89], [8.9, 7.07, 17.402], [3.228, 0.14, 21.79], [1.391, 1.317, 23.607], [1.392, 6.466, 20.851], [4.894, 8.038, 24.99], [2.667, 8.048, 21.229], [3.142, 9.332, 25.359], [8.392, 2.788, 24.986], [8.527, 8.763, 21.356], [5.684, 0.238, 15.988], [8.392, 4.046, 23.404], [6.646, 1.638, 25.414], [8.391, 8.039, 24.991], [10.14, 4.082, 25.361], [6.644, 0.202, 23.889], [2.942, 5.307, 21.815], [6.718, 8.117, 21.646], [1.714, 3.363, 21.42], [8.428, 4.331, 21.069], [8.258, 2.882, 17.035], [1.392, 2.79, 24.994], [6.66, 5.023, 21.797], [3.143, 5.452, 23.894], [10.137, 9.332, 25.362], [10.274, 5.16, 21.678], [3.578, 8.864, 17.404], [4.841, 6.608, 20.467], [0.963, 1.686, 20.702], [2.966, 6.018, 16.705], [10.092, 1.476, 13.306], [7.714, 8.436, 15.445], [7.436, 5.008, 19.295], [2.729, 0.651, 15.6], [3.375, 7.63, 16.09], [6.381, 8.187, 18.315], [4.899, 9.964, 19.936], [4.947, 7.623, 15.14], [1.546, 2.576, 17.954], [7.605, 0.666, 12.921], [4.172, 1.653, 15.87], [4.182, 4.507, 18.937], [8.514, 0.48, 15.568], [7.335, 1.316, 16.493], [10.435, 9.112, 16.854], [1.488, 0.348, 17.442], [10.194, 3.075, 17.54], [6.01, 3.763, 18.057], [6.417, 5.743, 17.155], [8.542, 7.229, 19.862], [9.426, 8.529, 15.282], [3.576, 3.257, 16.429], [1.089, 6.916, 18.955], [7.417, 6.682, 18.313], [8.448, 2.416, 21.122], [9.647, 3.498, 19.219]]}, "run_times": ["melt and quench of 2 cells with the learned potential PET-MAD, 64 runs (173 atoms): 2,105 to 6,368 s each on 4 vCPUs (AMD EPYC, Intel Xeon).", "r²SCAN relaxation, 128 runs (173 atoms): 142 to 796 s each on 16 vCPUs (AMD EPYC, Intel Xeon).", "HSE06 single point, 4 runs (173 atoms): 520 to 941 s each on 16 vCPUs (AMD EPYC, Intel Xeon)."]}